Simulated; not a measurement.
{"formula": "C2H2F3NO", "space_group": "P2_12_12_1", "property": "band gap", "method": {"name": "HSE06, without phonons or spin–orbit coupling, but for the values that name the coupling", "program": "dft", "known_error": "In our tests on crystals of molecules or rare-gas atoms, HSE06's gap was 2 to 4.6 eV narrower than our G₀W₀'s and 3.8 narrower than one measured band gap, though 0.3 above one edge of absorption."}, "notes": ["HSE06's band edges were sought on its k-mesh, at points where the ground state's bands lie at or near their edges, and where its own levels pointed to a narrower gap. So a place that symmetry doesn't fix is usually taken from those bands, and is only rough.", "Coordinates of k are in the reciprocal axes of the conventional cell."], "structure": {"cell": {"a": 4.46, "b": 5.735, "c": 14.247}, "sites": [["C", "4a", 0.1782, 0.0293, 0.0704], ["C", "4a", 0.2169, 0.6726, 0.1603], ["H", "4a", 0.074, 0.621, 0.8902], ["H", "4a", 0.1856, 0.8335, 0.5378], ["O", "4a", 0.0959, 0.5301, 0.4329], ["N", "4a", 0.1547, 0.1372, 0.6127], ["F", "4a", 0.0285, 0.55, 0.1057], ["F", "4a", 0.0581, 0.7387, 0.2359], ["F", "4a", 0.0652, 0.4707, 0.689]], "relaxed_in": "r²SCAN+rVV10", "starting_structure": "a measured one from the Crystallography Open Database"}, "values": {"band_gap_eV": 6.77, "gap_type": "indirect, but nearly direct", "valence_top_at": "near k = (0.19, 0, 0)", "conduction_bottom_at": "near k = (0, 0.33, 0)", "least_direct_gap_eV": 6.79, "least_direct_gap_at": "near k = (0.14, 0.27, 0)", "band_gap_with_spin_orbit_eV": 6.77}, "ground_state": {"method": "r²SCAN+rVV10", "program": "dft", "energy_above_hull_meV_per_atom": 146, "band_gap_eV": 5.34, "magnetic_order": "none"}, "notes_on_the_results": {"notes": ["Spin–orbit coupling doesn't change the gap in r²SCAN on this structure, and so is taken not to change HSE06's.", "The remaining notes are on the crystal's structure and ground state.", "Its volume ends 9% smaller than in the measured structure from which it began. The calculation leaves out thermal and zero-point expansion."]}, "run_times": {"this_property": ["HSE06 single point with band energies (36 atoms, 18 k-points, bands at 8 k-points): 26 s on 16 vCPUs (AMD EPYC).", "r²SCAN single point (36 atoms, 24 k-points): 12 s on 4 vCPUs (AMD EPYC).", "r²SCAN single point (36 atoms, 100 k-points): 11 s on 16 vCPUs (AMD EPYC).", "r²SCAN single point with band energies, 2 runs (36 atoms, 24 k-points): 13 s (bands at 24 k-points) and 15 s (bands at 58 k-points) on 16 vCPUs (AMD EPYC).", "r²SCAN+SOC single point with band energies (36 atoms, 24 k-points, with a search for the band edges over many further k-points): 3.4 min on 16 vCPUs (AMD EPYC).", "Together these used 73 vCPU-minutes.", "Of these, the runs added for a study of the band edges with spin–orbit coupling (methods run: r²SCAN, r²SCAN+SOC) used 66 vCPU-minutes.", "A calculation may also rest on runs that weren't added for it."]}}